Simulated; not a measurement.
{"material": "amorphous Si₈₂H₁₈ at 2.341 g/cm³", "family": "covalent amorphous films", "design": {"base": "Si", "second": "H", "second_percent": 18, "third": null, "third_percent": 0, "fourth": null, "fourth_percent": 0, "packing": 104}, "nominal_atomic_percent": {"H": 18.0, "Si": 82.0}, "method": "Learned potentials (NEPs) cooled 6 melts of about 111 atoms (starting temperature 1900 to 2100 K) at 4.2 to 290 K/ps, at the design's density. Of several coolings of each, the amorphous one of lowest energy was annealed by the learned potential PET-MAD. The amorphous ones were 6 from NEP89. r²SCAN+rVV10 then relaxed each glass's atoms at 0 K. Springs hindered gas molecules from forming while it was hot, and where there is Si they also hinder any O from bonding to C or H. The density is an input. So fast a quench leaves far more dangling bonds than a real film has, and the composition may really crystallise or unmix. VASP then calculated the cells in r²SCAN+rVV10 at one k-point, without spin. A cell counts as relaxed if no force is over 0.15 eV/Å. A learned potential proposes how the ions follow a strain or a field, and directions in which it slides are pinned. That can leave one cell's modulus a fifth too high. The moduli are Voigt's averages, an upper bound. Neighbours are counted within 0.4 Å of the sum of their covalent radii but not across four-membered rings, and their means are over the atoms other than hydrogen. The mean bond length averages each kind of bond's median, and leaves out bonds to hydrogen. The formation energy is from the elements' crystals and molecules, whose runs had their own cutoff and k-meshes, with no correction. The electrons' responses are plain r²SCAN's. The spectrum is of independent electrons on a finer mesh, with the empty bands raised by HSE06's shift. The index is at 633 nm, from ε∞ in a finite field, with that spectrum's dispersion. A defect's absorption can pull a cell's index below √ε∞.", "check_against_measurements": {"summary": "Against measurements on deposited films, at their measured densities, this method's mean error, and its root-mean-square error in a change, were: Young's modulus 15% high and 31% (9 cases, and 4 with no value); index 31% high and 76% (10 cases, and 7 with no value); dielectric constant κ 4% low and 23% (13 cases, and 1 with no value). Over amorphous materials of all sorts, they were 1% high and 2% for 50 bond lengths, and 1% high and 13% for 53 coordination numbers. The index did no better than predicting no change. No formation energy or thermal conductivity was compared.", "properties": {"Young's modulus": {"bar": "missed, with an error in a change of 31%, against a bar of 22% and 143% for predicting no change", "least_change_taken_as_resolved": "37%"}, "dielectric constant κ": {"bar": "missed, with an error in a change of 23%, against a bar of 15% and 40% for predicting no change", "least_change_taken_as_resolved": "27%"}, "mean bond length": {"bar": "missed, with an error in a change of 2.7% among films, against a bar of 2% and 22% for predicting no change", "least_change_taken_as_resolved": "4%"}, "mean coordination number": {"bar": "missed, with an error in a change of 13% (15% among films), against a bar of 10% and 69% for predicting no change", "least_change_taken_as_resolved": "17%"}}, "failed": {"refractive index": "an error in a change of 76%, against a bar of 3.5% and 18% for predicting no change"}}, "density_g_per_cm3": {"mean": 2.341, "standard_error": 0.0, "cells": 6}, "youngs_modulus_gpa": {"mean": 101.266, "standard_error": 2.178, "cells": 6}, "mean_coordination": {"mean": 4.026, "standard_error": 0.008, "cells": 6}, "mean_bond_length_angstrom": {"mean": 2.326, "standard_error": 0.003, "cells": 6}, "formation_energy_ev_per_atom": {"mean": 0.256, "standard_error": 0.005, "cells": 6}, "pressure_gpa": {"mean": 4.883, "standard_error": 0.255, "cells": 6}, "reuss_lower_bound_on_youngs_modulus_gpa": 99.238, "neighbours": {"H": {"Si": {"number": 1.017, "median_distance_angstrom": 1.492}}, "Si": {"H": {"number": 0.223, "median_distance_angstrom": 1.492}, "Si": {"number": 3.803, "median_distance_angstrom": 2.326}}}, "notes_on_the_results": {"remarks": ["Cell 1 gave no response to a field. Its gap in r²SCAN is under 0.25 eV, which is too narrow for a finite field.", "Cell 2 gave no response to a field. Its ε∞ was very uneven or far too large, as a level in the gap can make it, and is left out.", "Cell 3 gave no response to a field. Its gap in r²SCAN is under 0.25 eV, which is too narrow for a finite field.", "Cell 4 gave no response to a field. Its gap in r²SCAN is under 0.25 eV, which is too narrow for a finite field.", "HSE06's highest filled and lowest empty levels at Γ, which may be a defect's, lie 0.23, 0.19, 0.46, 0.32 eV apart in the cells. It puts the six levels on each side of the gap 0.33 eV further apart, on average, than r²SCAN does."]}, "run_times": ["melt and quenches on learned NEPs in LAMMPS, and an anneal on PET-MAD-S 1.6, 6 runs (111 to 112 atoms): 2,718 to 5,247 s each on 4 vCPUs (AMD EPYC, Intel Xeon).", "r²SCAN+rVV10 relaxation in VASP, 6 runs (111 to 112 atoms): 249 to 949 s each on 16 vCPUs (AMD EPYC).", "r²SCAN response to a field in VASP, with no result, 3 runs: 35 to 54 s each on 16 vCPUs (AMD EPYC).", "r²SCAN+rVV10 elastic constants in VASP, 6 runs (111 to 112 atoms): 402 to 970 s each on 16 vCPUs (AMD EPYC, Intel Xeon).", "HSE06 levels in VASP, 4 runs (111 to 112 atoms): 66 to 146 s each on 16 vCPUs (AMD EPYC, Intel Xeon).", "r²SCAN optical spectrum in VASP, 4 runs (111 to 112 atoms): 218 to 480 s each on 16 vCPUs (AMD EPYC, Intel Xeon).", "r²SCAN response to a field in VASP (112 atoms): 1,764 s on 16 vCPUs (AMD EPYC).", "r²SCAN+rVV10 force constants in VASP (112 atoms): 464 s on 16 vCPUs (Intel Xeon)."]}